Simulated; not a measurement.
{"formula": "Hf6NbRh5", "space_group": "Immm", "property": "electric field gradients and quadrupole couplings", "method": {"name": "r²SCAN", "program": "dft", "known_error": "In our tests on 74 crystals, 83 quadrupole couplings of various elements lay typically 10% from the measured ones, and within 25% four times in five, though small ones can be far off."}, "notes": ["The gradients are for atoms at rest. Vzz is the tensor's principal value of largest size. A coupling is the size of eQVzz/h, for the isotope's tabulated quadrupole moment Q (Stone, IAEA, INDC(NDS)-0833, 2021). A site's number counts its element's sites in the structure's order.", "Spin–orbit coupling is left out, which can move the gradients at and beside Hf. In our tests it moved some heavy elements' by next to nothing, and Bi's in Bi₂Se₃ by over half."], "caution": "Some of these results are doubtful; see the notes after them.", "structure": {"cell": {"a": 4.578, "b": 6.665, "c": 13.72}, "sites": [["Hf", "4g", 0, 0.2507, 0], ["Hf", "8l", 0, 0.2497, 0.3327], ["Nb", "2b", 0, 0.5, 0.5], ["Rh", "2c", 0.5, 0.5, 0], ["Rh", "4i", 0, 0, 0.1697], ["Rh", "4j", 0.5, 0, 0.3322]], "relaxed_in": "r²SCAN", "starting_structure": "a calculated one from the Alexandria database"}, "values": {"sites": {"Hf1": {"Vzz_1e21_V_per_m2": -3.08, "asymmetry": 0.98, "isotope": "177Hf", "quadrupole_coupling_size_MHz": 251, "highest_NQR_line_MHz": 48.2}, "Hf2": {"Vzz_1e21_V_per_m2": -2.6, "asymmetry": 0.63, "isotope": "177Hf", "quadrupole_coupling_size_MHz": 212, "highest_NQR_line_MHz": 43.5}, "Nb": {"Vzz_1e21_V_per_m2": -0.76, "asymmetry": 0.95, "Vzz_axis": "along c", "isotope": "93Nb", "quadrupole_coupling_size_MHz": 5.89, "highest_NQR_line_MHz": 0.907}, "Rh1": {"Vzz_1e21_V_per_m2": -7.85, "asymmetry": 0.06}, "Rh2": {"Vzz_1e21_V_per_m2": 3.85, "asymmetry": 0.14}, "Rh3": {"Vzz_1e21_V_per_m2": -0.3, "asymmetry": 0.06}}}, "ground_state": {"method": "r²SCAN", "program": "dft", "energy_above_hull_meV_per_atom": 30, "magnetic_order": "none"}, "notes_on_the_results": {"notes": ["By Löwdin's projections, Nb's d orbitals hold 4.83 electrons, and dxy + dx²−y² − (dxz + dyz)/2 − dz² is +0.01, with z along the axis of Vzz. These counts move charge from anions to cations, so they compare only between sites with like neighbours, and to about 0.03 electron. A positive imbalance makes Vzz more positive, but uneven p orbitals, which aren't counted, often outweigh it.", "At Hf1, Hf2, Rh1, Rh2 and Rh3, a coarser mesh of k-points may change the gradient by up to a quarter, or by 0.04 × 10²¹ V/m² where it is small.", "Where the asymmetry is near 1, Vzz's sign and axis say little."]}, "run_times": {"this_property": ["r²SCAN single point with electric field gradients, 2 runs (12 atoms): 15 s (432 k-points) and 33 s (960 k-points) on 16 vCPUs.", "r²SCAN single point (12 atoms, 432 k-points): 21 s on 16 vCPUs (AMD EPYC).", "Together these used 18 vCPU-minutes."]}}